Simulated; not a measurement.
{"formula": "BaTiS3", "space_group": "P6_3/mmc", "property": "Seebeck coefficient against doping and temperature", "of": {"carriers": "holes"}, "method": {"name": "Boltzmann equation at a constant relaxation time, on r²SCAN's bands with spin–orbit coupling", "program": "The DFT code and BoltzTraP2 26.3.1", "known_error": "In our tests on six undoped semimetals at 300 K, it had the wrong sign in four, and missed the measured coefficients by 9 to 177 μV/K. In later tests with the DFT code on ScAs and WSi₂, whose bands overlap by over 1 eV, it had the right signs, and missed their small coefficients by up to 7 μV/K. In our tests on 18 doped crystals with gaps under 1 eV in r²SCAN, it missed 76 measured coefficients by 24 μV/K in the median, and nine in ten by under 100."}, "notes": ["BoltzTraP2 interpolated the bands from 162 k-points that symmetry leaves distinct, and misses further points near the edges by about 4 meV.", "Each mass is that of one parabolic band with as many holes and the same conductivity or Seebeck coefficient. Those are of the holes alone, and count the undoped crystal's own among them.", "The values without an axis are for grains of all orientations side by side.", "While one sign of carrier conducts, the coefficient depends on how the relaxation time changes with energy, and not on its length. The second set of values has scattering in proportion to the density of states, which in doped crystals missed measurements by more, nearly always falling short, and sometimes had the wrong sign. Among undoped semimetals it had the measured sign in CoSi, NbP, NbAs, TaAs and ScAs, but on r²SCAN's bands not in Fe₂VAl.", "Doping only moves the Fermi level in the static crystal's bands, which is crude at 10²¹ per cm³. Phonon drag and polarons are left out, and whether the crystal can be so doped or so heated isn't calculated.", "The remaining notes are on the crystal's structure and ground state.", "A real form can lie above another if it is made at high pressure or temperature. DFT can also misrank two forms, as r²SCAN puts rutile above anatase, and hcp Co above bcc."], "caution": "Some of these results are doubtful; see the notes after them.", "values": {"net_doping_per_cm3": [1e+18, 1e+19, 1e+20, 1e+21], "seebeck_coefficient_microvolt_per_K": {"300 K": [-2, 10, 65, 76], "600 K": [-12, -5, 57, 133], "900 K": [-1, 2, 40, 157]}, "seebeck_coefficient_with_scattering_by_density_of_states_microvolt_per_K": {"300 K": [-16, -9, 25, 16], "600 K": [-36, -35, -20, 16], "900 K": [-49, -49, -42, 11]}, "seebeck_coefficient_by_axis_microvolt_per_K": {"a": {"300 K": [51, 59, 85, 74], "600 K": [92, 96, 130, 130], "900 K": [136, 138, 157, 163]}, "c": {"300 K": [-76, -67, 10, 81], "600 K": [-129, -125, -72, 144], "900 K": [-126, -124, -99, 138]}}, "conductivity_over_relaxation_time_1e18_per_ohm_m_s": {"300 K": [3.9, 4.0, 5.4, 27], "600 K": [7.6, 7.6, 7.9, 27], "900 K": [13, 13, 13, 28]}, "conductivity_over_relaxation_time_by_axis_1e18_per_ohm_m_s": {"a": {"300 K": [3.5, 3.6, 5.9, 32], "600 K": [6.0, 6.1, 7.6, 32], "900 K": [9.4, 9.5, 11, 31]}, "c": {"300 K": [4.9, 4.7, 4.4, 17], "600 K": [11, 10, 8.6, 18], "900 K": [21, 20, 18, 22]}}, "undoped_seebeck_coefficient_microvolt_per_K": {"300 K": -3, "600 K": -12, "900 K": -2}, "undoped_seebeck_coefficient_with_scattering_by_density_of_states_microvolt_per_K": {"300 K": -17, "600 K": -37, "900 K": -49}, "undoped_seebeck_coefficient_by_axis_microvolt_per_K": {"a": {"300 K": 50, "600 K": 91, "900 K": 135}, "c": {"300 K": -78, "600 K": -129, "900 K": -126}}, "undoped_conductivity_over_relaxation_time_1e18_per_ohm_m_s": {"300 K": 4.0, "600 K": 7.6, "900 K": 13}, "undoped_conductivity_over_relaxation_time_by_axis_1e18_per_ohm_m_s": {"a": {"300 K": 3.5, "600 K": 6.0, "900 K": 9.4}, "c": {"300 K": 4.9, "600 K": 11, "900 K": 21}}, "undoped_carriers_of_each_sign_per_cm3": {"300 K": 3.4e+19, "600 K": 8.9e+19, "900 K": 1.8e+20}, "fermi_level_below_the_valence_band_top_eV": {"300 K": [0.0, 0.01, 0.05, 0.21], "600 K": [0.0, 0.0, 0.03, 0.19], "900 K": [-0.02, -0.02, 0.01, 0.16]}, "conductivity_mass_in_electron_masses": {"300 K": [0.48, 0.49, 0.6, 1.0], "600 K": [0.75, 0.75, 0.8, 1.0], "900 K": [0.93, 0.94, 0.95, 1.1]}, "seebeck_mass_in_electron_masses": {"300 K": [0.84, 0.83, 0.79, 2.6], "600 K": [1.3, 1.3, 1.4, 2.7], "900 K": [2.0, 2.0, 2.1, 2.7]}, "highest_power_factor_over_relaxation_time_1e10_W_per_m_K2_s": {"300 K": 15, "600 K": 48, "900 K": 69}, "doping_at_that_power_factor_per_cm3": {"300 K": 1e+21, "600 K": 1e+21, "900 K": 1e+21}, "seebeck_coefficient_at_that_power_factor_microvolt_per_K": {"300 K": 76, "600 K": 133, "900 K": 157}, "overlap_of_these_bands_eV": 0.01}, "structure": {"cell": {"a": 6.779, "c": 5.843}, "sites": [["Ba", "2c", "1/3", "2/3", 0.25], ["Ti", "2a", 0, 0, 0], ["S", "6h", 0.8351, 0.6702, 0.25]], "relaxed_in": "r²SCAN", "starting_structure": "a calculated one from the Materials Project"}, "ground_state": {"method": "r²SCAN", "program": "dft", "energy_above_hull_meV_per_atom": 13, "magnetic_order": "none"}, "notes_on_the_results": {"notes": ["The undoped crystal's own electrons and holes change the coefficient by 10 μV/K or more up to 10²⁰ per cm³ at 300 K, up to 10²⁰ at 600 K and up to 10²¹ at 900 K, and the second set's often at heavier doping and lower temperature too. Those values, of which some even have their sign reversed, hang on the overlap, and on giving electrons and holes the same relaxation time. r²SCAN can close a real gap. HSE06 gives these bands a gap of 0.17 eV.", "The bands have next to no gap or overlap, against a gap or overlap of under 0.05 eV without spin–orbit coupling. A narrow gap or an overlap can change much with the method, and these results with it.", "Within 0.3 eV of their top, the valence bands have maxima at a point near k = (0.03, 0, 0.12) (2 valleys) and at a point near k = (0, 0, 0.25) (2 valleys, 0.20 eV lower). Here k is in the reciprocal axes of the conventional cell. Valleys with a barrier of under 15 meV between them count as one.", "If the real crystal has a gap, even HSE06 may leave it too narrow or closed, since the structure was relaxed without one, which can move the bonds that set it.", "The undoped values hang on the overlap, and the coefficient above all on the assumption that electrons and holes have the same relaxation time.", "The highest power factor is sought among the dopings of 10¹⁷ to 10²¹ per cm³ that give the coefficient the carriers' own sign, and leave the Fermi level within 0.5 eV of the overlap. At 300, 600 and 900 K it is still rising at one of those limits. At 300 K its coefficient is under 100 μV/K in size, so the carriers' own conduction of heat would leave a poor thermoelectric.", "The remaining notes are on the crystal's structure and ground state.", "The crystal lies 13 meV per atom above another structure of this formula, one from Alexandria in space group Cc.", "The ground state's bands, in r²SCAN, touch or overlap only slightly, and that functional can close a real gap."]}, "run_times": {"this_property": ["r²SCAN+SOC single point with band energies, 3 runs (10 atoms, 252 k-points): from 17 s (bands at 28 k-points) to 26 s (bands at 87 k-points) on 16 vCPUs (AMD EPYC), summing to 61 s.", "BoltzTraP2, band interpolation and Boltzmann transport (10 atoms, 7 bands, 162 irreducible k-points): 4 s on 4 vCPUs (AMD EPYC).", "BoltzTraP2, band interpolation and search for valleys (10 atoms, 7 bands, 162 irreducible k-points): 2 s on 4 vCPUs (AMD EPYC).", "Together these used 17 vCPU-minutes."]}}